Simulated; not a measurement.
{"formula": "In2AsP", "space_group": "R3m", "property": "point defect", "of": {"defect": "O on P's site"}, "method": {"name": "r²SCAN+rVV10 supercell at one k-point, searched from several starting structures in PBEsol, corrected for its size, and set against HSE06's band edges", "program": "VASP 6.6.1, with our DFT code for the band edges and the permittivity, and pydefect 0.10.1 for the correction", "known_error": "Twenty donors' levels were 0.15 eV from measured ones on average, but the seven deeper than 0.1 eV were 0.4 off and the worst 1.4; formation energies were 0.5 eV off for Schottky and Frenkel pairs, nearly all in halides, and a like calculation of neutral oxygen vacancies was 0.8 eV off."}, "notes": ["O₂ is taken as no richer than at 1000 K and 1 bar, and all else is at 0 K.", "Only the nearest neighbours are listed, so longer bonds may be left out."], "caution": "Some of these results are doubtful; see the notes after them.", "structure": {"cell": {"a": 4.23, "c": 20.728}, "sites": [["In", "3a", 0, 0, 0], ["In", "3a", 0, 0, 0.4955], ["As", "3a", 0, 0, 0.6224], ["P", "3a", 0, 0, 0.1231]], "relaxed_in": "r²SCAN+rVV10", "starting_structure": "a calculated one from the Alexandria database"}, "values": {"host_band_gap_eV": 0.83, "stable_charges": [1, 0], "transition_levels": [{"charges": "+1/0", "above_valence_band_eV": 0.79, "below_conduction_band_eV": 0.04}], "formation_energy_with_fermi_level_at_valence_band_top_eV": {"+1": 1.15, "0": 1.94, "-1": 2.98}, "formation_energy_with_fermi_level_in_mid_gap_eV": 1.56, "growth_for_these_energies": {"favours_the_defect": "most", "chemical_potentials_from_elements_at_0_K_eV": {"O": -3.3, "P": -0.7}, "in_equilibrium_with": ["the phases into which the crystal would decompose, in its place", "elemental In", "solid InAs from the Materials Project", "solid In₂O(PO₄) from the Materials Project"]}, "unpaired_electrons": {"+1": 0, "0": 1}}, "ground_state": {"method": "r²SCAN+rVV10", "program": "our DFT code", "energy_above_hull_meV_per_atom": 6, "magnetic_order": "none"}, "notes_on_the_results": {"notes": ["Charges from +1 to −3 were calculated, in a supercell of 48 atoms whose images lie 11.2 Å apart. There, at one mean-value k-point, away from Γ, VASP relaxed 17 defect structures with PBEsol, and then, with r²SCAN+rVV10, the best at each charge that the defect held. A relaxation stops, often at its first step in the second functional, once it is predicted to gain under 4 meV more in the first or 8 meV in the second, and that gain is counted. One that runs out of steps may have up to 50 meV left. The size correction (after Kumagai and Oba) uses a static permittivity of 13.9 to 14.0 by axis. Across a direct gap of only 0.54 eV that permittivity may be too large, and so the correction too small.", "Aligned by the mean electrostatic potential, HSE06's valence-band top lies 0.18 eV below r²SCAN+rVV10's, and its conduction-band bottom 0.14 eV above r²SCAN+rVV10's, whose gap is 0.52 eV with the supercell's settings. Unless it is said below, a deep level stays put while those edges move, so its depth changes by that edge's shift.", "No negative state was found to be stable in the gap (though the crossing (0/−1) lies only 0.22 eV inside the conduction band).", "At a charge of +1, it has 4 In at 2.30 to 2.37 Å, where P had 4 In at 2.57 Å. At a charge of 0, with one unpaired electron and 46% of the atoms' spin on four In and two P, it has 4 In at 2.27 to 2.32 Å, where P had 4 In at 2.57 Å.", "These energies put the crystal 6 meV per atom above its competing phases of other formulas, which is within the functional's error, so it is taken as level with them, which narrows the chemical potentials' range or fixes them.", "With the Fermi level at the valence-band top, the formation energy is 4.73 eV at a charge of −2 and 6.42 eV at −3. By these runs those charges are never stable, and in a larger cell the defect may not keep them.", "Another form of this crystal is 4 meV per atom lower, so this one may be unstable to a distortion that this supercell can't hold.", "The remaining notes are on the crystal's structure and ground state.", "At its size, the gap in r²SCAN+rVV10 is typically 20 to 40% too narrow, by our tests, and can be under half the real one."]}, "run_times": {"this_property": ["Our DFT code, r²SCAN single point, 2 runs (4 atoms): 6 s (108 k-points) and 7 s (392 k-points) on 4 vCPUs (AMD EPYC).", "Our DFT code, r²SCAN single point with band energies, 5 runs (4 atoms): from 6 s (242 k-points, bands at 19 k-points) to 13 s (242 k-points, bands at 150 k-points) on 4 vCPUs (AMD EPYC), summing to 38 s.", "Our DFT code, HSE06 single point with band energies (4 atoms, 196 k-points, bands at 2 k-points): 26 s on 16 vCPUs (AMD EPYC).", "Our DFT code, r²SCAN DFPT Γ-point phonons, permittivity and Born charges with their ground state (4 atoms, 392 k-points, further k-points of its own for the field's response): 47 s on 16 vCPUs (AMD EPYC).", "pydefect, finite-size charge corrections, 19 runs: 2 to 4 s each on 4 vCPUs (AMD EPYC), summing to 49 s.", "Its runs, timed or not, include those on the perfect crystal, and any on an element, but not those behind its hull of competing phases."]}}